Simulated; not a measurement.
{"formula": "NiAl2Cl8", "space_group": "C2/c", "property": "electric field gradients and quadrupole couplings", "method": {"name": "r²SCAN+U+rVV10 (U = 2.4 eV on Ni)", "program": "our DFT code", "known_error": "In our tests on 74 crystals, none a known magnet or with a U, 83 quadrupole couplings lay typically 10% from the measured ones, but small ones can be far off, and in four salts with nearly degenerate d orbitals Fe's Mössbauer splittings were mostly 1.6 to 3 times too large."}, "notes": ["The gradients are for atoms at rest. Vzz is the tensor's principal value of largest size. A coupling is the size of eQVzz/h, for the isotope's tabulated quadrupole moment Q (Stone, IAEA, INDC(NDS)-0833, 2021). A site's number counts its element's sites in the structure's order.", "The gradient at Ni is less sure than the known error says. In our repeats of gradients over 0.3 × 10²¹ V/m² that passed our other checks, our DFT code's and VASP's sizes differed by over a quarter at 17 of 48 sites of Ni and 12 of 44 of Ir, against 4% of all others.", "The gradients are those of the magnetic state, whose order, uneven filling of the orbitals or slight distortion can give a site a gradient or an asymmetry that the structure's symmetry forbids. Where it makes a site's atoms differ, the largest is given. An NQR line leaves out the hyperfine field of that order, which would split it.", "The remaining notes are on the crystal's structure and ground state.", "In our tests on five chlorides and bromides, the gap in r²SCAN with a U was up to 1.5 eV too narrow.", "r²SCAN+U+rVV10 can choose the wrong magnetic order, or give one to a crystal that really has none."], "caution": "The crystal's structure or ground state is in some doubt; see the notes after the results.", "values": {"sites": {"Ni": {"Vzz_1e21_V_per_m2": -1.17, "asymmetry": 0.08, "isotope": "61Ni", "quadrupole_coupling_size_MHz": 4.6, "highest_NQR_line_MHz": 2.3}, "Al": {"Vzz_1e21_V_per_m2": -1.75, "asymmetry": 0.6, "isotope": "27Al", "quadrupole_coupling_size_MHz": 6.2, "highest_NQR_line_MHz": 1.75}, "Cl1": {"Vzz_1e21_V_per_m2": -11.2, "asymmetry": 0.52, "Vzz_axis": "at 88° to its shortest bond (to Al)", "isotope": "35Cl", "quadrupole_coupling_size_MHz": 22.2, "highest_NQR_line_MHz": 11.6}, "Cl2": {"Vzz_1e21_V_per_m2": 13.1, "asymmetry": 0.64, "Vzz_axis": "at 17° to its shortest bond (to Al)", "isotope": "35Cl", "quadrupole_coupling_size_MHz": 25.8, "highest_NQR_line_MHz": 13.8}, "Cl3": {"Vzz_1e21_V_per_m2": -11.6, "asymmetry": 0.52, "Vzz_axis": "at 90° to its shortest bond (to Al)", "isotope": "35Cl", "quadrupole_coupling_size_MHz": 22.8, "highest_NQR_line_MHz": 11.9}, "Cl4": {"Vzz_1e21_V_per_m2": 12.8, "asymmetry": 0.08, "Vzz_axis": "towards a neighbouring Al", "isotope": "35Cl", "quadrupole_coupling_size_MHz": 25.4, "highest_NQR_line_MHz": 12.7}}}, "structure": {"cell": {"a": 16.759, "b": 7.471, "c": 11.476, "beta": 131.48}, "sites": [["Ni", "4e", 0, -0.0048, 0.25], ["Al", "8f", 0.0874, 0.251, 0.5342], ["Cl", "8f", 0.0721, 0.2248, 0.1924], ["Cl", "8f", 0.0861, 0.2424, 0.7218], ["Cl", "8f", 0.1561, 0.0112, 0.5229], ["Cl", "8f", 0.1628, 0.4877, 0.5546]], "relaxed_in": "r²SCAN+U+rVV10 (U = 2.4 eV on Ni)", "starting_structure": "a calculated one from the Materials Project"}, "ground_state": {"method": "r²SCAN+U+rVV10", "program": "our DFT code", "energy_above_hull_meV_per_atom": 33, "magnetic_order": "antiferromagnetic", "kind_of_order_is_decided_in_this_method": false}, "notes_on_the_results": {"notes": ["By Löwdin's projections, Cl2's p orbital along the axis of Vzz holds 1.69 electrons, and the two across it 1.89 each on average; Cl3's p orbital along the axis of Vzz holds 1.92 electrons, and the two across it 1.76 each on average; Cl4's p orbital along the axis of Vzz holds 1.69 electrons, and the two across it 1.90 each on average. These counts move charge from anions to cations, so they compare only between sites with like neighbours, and to about 0.03 electron. In our tests such counts followed large changes of a gradient, but not always those of about 10%.", "The remaining notes are on the crystal's structure and ground state.", "Learned potentials relaxed some other structures of this formula and put them higher, and DFT didn't calculate them, so one may still be lower.", "The magnetic order is undecided, since the lowest states are too close to rank with confidence."]}, "run_times": {"this_property": ["Our DFT code, r²SCAN+U+rVV10 single point with electric field gradients (22 atoms, 75 k-points, spin-polarised): 82 s on 16 vCPUs (AMD EPYC).", "Our DFT code, r²SCAN+U+rVV10 single point (22 atoms, 75 k-points, spin-polarised): 93 s on 16 vCPUs (AMD EPYC).", "Together these used 47 vCPU-minutes."]}}